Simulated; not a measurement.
{"formula": "MgV4O10", "space_group": "Amm2", "property": "effective masses", "method": {"name": "r²SCAN+U without spin–orbit coupling or phonons, as the bare bands' conductivity masses, averaged over each edge's carriers at 300 K", "program": "The DFT code and BoltzTraP2 26.3.1"}, "notes": ["A carrier's mass is the harmonic mean over directions.", "The distance to the next band is the least at one k-point, among the states within 0.1 eV of the edge.", "The moments are held in their order, which a real crystal may have lost at 300 K. Another order, even of nearly the same energy, can halve or double a heavy mass.", "Values are capped at 50 mₑ. A heavier mass is only rough, and the interpolation's noise can make it far too light.", "These masses can depend strongly on the U, and with the same U two codes differed by a quarter in one of our tests. Real carriers in such a crystal may hop as small polarons, which are left out.", "The remaining notes are on the crystal's structure and ground state.", "r²SCAN+U can choose the wrong magnetic order, or give one to a crystal that really has none.", "A U can give moments to a compound with one d electron that really has none, as it does the metal SrVO₃, and VO₂, whose ions really pair."], "caution": "Some of these results are doubtful; see the notes after them.", "values": {"electron_mass_mₑ": 5.7, "electron_masses_by_direction_mₑ": {"along b": 1.9, "along c": "over 50", "along a": "over 50"}, "electron_density_of_states_mass_mₑ": 9.3, "effective_density_of_conduction_states_at_300_K_per_cm3": 7.1e+20, "distance_to_the_next_conduction_band_of_its_spin_eV": 0.4, "hole_mass_mₑ": 12, "hole_masses_by_direction_mₑ": {"along b": 4.2, "along a": "over 50", "along c": "over 50"}, "hole_density_of_states_mass_mₑ": 12, "effective_density_of_valence_states_at_300_K_per_cm3": 9.9e+20, "distance_to_the_next_valence_band_of_its_spin_eV": 0.14}, "structure": {"cell": {"a": 11.167, "b": 3.605, "c": 10.057}, "sites": [["Mg", "2a", 0, 0, 0], ["V", "4c", 0.1509, 0, 0.3076], ["V", "4c", 0.3514, 0, 0.9044], ["O", "2a", 0, 0, 0.4083], ["O", "2b", 0.5, 0, 0.8393], ["O", "4c", 0.1218, 0, 0.1491], ["O", "4c", 0.1735, 0, 0.8719], ["O", "4c", 0.3201, 0, 0.3559], ["O", "4c", 0.3669, 0, 0.0589]], "relaxed_in": "r²SCAN+U (U = 1 eV on V)", "starting_structure": "a calculated one from the Alexandria database"}, "ground_state": {"method": "r²SCAN+U", "program": "dft", "energy_above_hull_meV_per_atom": 67, "magnetic_order": "antiferromagnetic"}, "notes_on_the_results": {"notes": ["Electrons: 1.94 mₑ along b, 150 along c and 870 along a, with a harmonic mean of 5.72. Their density-of-states mass, with all bands and valleys, is 9.26 mₑ. At the edge's own wavevector, the next band of its spin lies 0.59 eV higher. Among the states within 0.1 eV of the edge, that vertical distance falls to about 0.40 eV.", "Holes: 4.18 mₑ along b, 61 along a and 250 along c, with a harmonic mean of 11.5. Their density-of-states mass, with all bands and valleys, is 11.6 mₑ. At the edge's own wavevector, the next band of its spin lies 0.37 eV lower. Among the states within 0.1 eV of the edge, that vertical distance falls to about 0.14 eV.", "The gap of these bands, 0.54 eV, is well under HSE06's, 1.91, but HSE06 can overstate the gaps of such compounds, so either may be the nearer.", "The real crystal may be a metal, without these band edges.", "The magnetic cell is twice as large as the crystal's primitive cell. That folds the bands, so the next band can be the same one, brought from another wavevector.", "The remaining notes are on the crystal's structure and ground state.", "Another structure of this formula, one from the Materials Project in space group P-1, lies 47 meV per atom below the crystal."], "on_the_method": {"known_error": "We have no test on magnets or on bands as narrow as its electrons' and holes', whose masses depend strongly on the functional and the U, and whose real carriers often hop as small polarons."}}, "run_times": {"this_property": ["r²SCAN+U single point with band energies, 5 runs (30 atoms, 96 k-points, spin-polarised): from 48 s (bands at 12 k-points) to 4.2 min (bands at 320 k-points) on 16 vCPUs (AMD EPYC), summing to 13 min.", "BoltzTraP2, band interpolation and Boltzmann transport (30 atoms, 8 bands, 284 irreducible k-points): 9 s on 4 vCPUs (Intel Xeon).", "Together these used 3.4 vCPU-hours."]}}